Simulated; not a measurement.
{"formula": "TiZn2Al", "space_group": "P4/mmm", "property": "orbital make-up of the electronic states", "method": {"name": "r²SCAN, with Löwdin's projections of the states", "program": "our DFT code", "known_error": "In our tests on 61 crystals, our DFT code and VASP agreed within 0.05 eV on a centre and 1 point on a share nine times in ten, but another choice of orbitals often changes a share by 10 to 60% of itself, and typically moves a centre by 0.1 eV, or by 0.3 for an early metal's d and 0.7 for a metal's p."}, "notes": ["Our DFT code projects the states on free atoms' orbitals, made orthogonal by Löwdin's method, and our own script averages over energy, so counts and shares are approximate.", "A shell's centre is the mean energy of the middle 80% of its filled states, over all its element's atoms, and its marks are the means around their 10% and 90% points. Its count includes its share of the bonds, so a formally empty shell has one too.", "In our tests against measurement (in arXiv:1505.05245 and arXiv:2007.11150), r²SCAN put the d states of Zn and Cd 1.6 to 3.2 eV too high.", "Energies are from the Fermi level, and states are counted down to −17 eV. A shell may have gaps between its marks, so its centre is a mean and needn't be a level. Weight in a distant band can pull a mark far out, and the centre too.", "Densities of states are of both spins, and are converged to about 5%, except beside narrow peaks and in dips. Those at the Fermi level are averaged over about 0.1 eV, so beside a steep edge they take in its tail.", "The rest of the states lies in shells that aren't named, such as most elements' outer s, or in no orbital, as between the atoms. Most metals' empty p shells aren't projected on, so their neighbours' counts and shares take in part of that weight."], "structure": {"cell": {"a": 3.869, "c": 3.941}, "sites": [["Ti", "1a", 0, 0, 0], ["Zn", "2e", 0, 0.5, 0.5], ["Al", "1c", 0.5, 0.5, 0]], "relaxed_in": "r²SCAN", "starting_structure": "a calculated one from the Alexandria database"}, "values": {"filled_shells": {"Ti 3d": {"electrons_per_atom": 3.3, "centre_eV": -1.45, "lower_mark_eV": -4.7, "upper_mark_eV": -0.3}, "Zn 3d": {"electrons_per_atom": 9.9, "centre_eV": -7.43, "lower_mark_eV": -7.8, "upper_mark_eV": -7.0}, "Al 3p": {"electrons_per_atom": 2.9, "centre_eV": -3.35, "lower_mark_eV": -7.6, "upper_mark_eV": -0.8}}, "states_at_the_fermi_level_per_eV_per_atom": 0.35, "mean_states_per_eV_per_atom_in_ranges_from_the_fermi_level": {"−1.5 to 0 eV": 0.59, "−0.3 to 0 eV": 0.35, "0 to 0.3 eV": 0.36, "0 to 1.5 eV": 0.36}, "shares_at_the_fermi_level_percent": {"Ti 3d": 72, "Al 3p": 10, "Zn 3d": 2, "the rest": 16}, "states_at_the_fermi_level_per_eV_per_atom_of_its_element": {"Ti 3d": 1.02, "Zn 3d": 0.012, "Al 3p": 0.15}}, "ground_state": {"method": "r²SCAN", "program": "our DFT code", "energy_above_hull_meV_per_atom": 0, "magnetic_order": "none"}, "notes_on_the_results": {"notes": ["Within 1.5 eV of the Fermi level the density of states, per eV and atom and averaged over about 0.1 eV, is highest (0.78) at −0.70 eV. It stays above half of that from −2.23 to −0.28 eV, which reaches beyond those 1.5 eV. Within 1.5 eV of the Fermi level it is lowest (0.24) at +0.90 eV."]}, "run_times": {"this_property": ["Our DFT code, r²SCAN single point with density of states (4 atoms, 9×9×9 k-mesh, 17×17×17 k-mesh for the density of states): 12 s on 4 vCPUs (AMD EPYC)."]}}